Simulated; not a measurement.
{"material": "amorphous Si₂N₂O", "defect": "interstitial Ca", "method": "These results are calculated by density functional theory, in the hybrid HSE06 unless a key names another functional. The film is modelled by 6 periodic cells, with no surface, which were chosen from 32 for a low energy, a wide gap and few dangling bonds. First the learned potential PET-MAD-S 1.6 quenched 1 from the melt at about 60 K/ps, with springs to keep hot anions from pairing; learned NEP potentials quenched 5 from the melt at about 4 K/ps and a chosen density, with springs against gas molecules, and the learned PET-MAD-S 1.6 annealed those. r²SCAN then aged each by keeping whichever of over 100 local disturbances lowered it, and r²SCAN+rVV10 relaxed it to zero stress. Plain r²SCAN then relaxed its atoms once more. Each site is a random hollow of a cell. The film only relaxes about the defect, and isn't melted or annealed with it, so an impurity that was there during growth may be bonded otherwise. The search can move the defect by a bond or more, and to another place at each charge. Our plane-wave PAW DFT code relaxed each charge at fixed volume and spin, first in r²SCAN (500 eV) from distorted starts and from the neighbouring charges' structures, and then in HSE06 (450 eV) from the best of those, at the k-point (¼, ¼, ¼), with Γ too for the band edges. Spin–orbit coupling and zero-point motion are left out. Charged cells have Kumagai and Oba's correction, and vertical levels that of Gake et al., both in our own code, with the film's dielectric constants from perturbation theory in r²SCAN, at Γ in one to three of its cells.", "known_error": "In our tests, mostly on vacancies, H and main-group guests in oxides and nitrides, a site's thermodynamic level in HSE06 moved by 0.05 eV in VASP at the same structures (root mean square), by 0.2 in a cell four times as large, and by 0.2 with 60% more starts, which moved a mean of six sites by 0.1. Most hardly moved, and a few by 1 eV or more. Those starts moved HSE06's vertical levels by 0.4 eV, and formation energies in both HSE06 and r²SCAN by 0.2, apart from two sites in Si₃N₄. Where we compared them, HSE06's gaps of such cells lay from about 1.5 eV under measured ones (SiO₂ and AlN) to about 1 over (Nb₂O₅), so whether a level near an edge is in a real film's gap isn't settled.", "check_against_measurements": "We found no measured level of an identified defect in an amorphous nitride. In HSE06, eleven vertical levels in amorphous oxides were 0.9 eV from measured absorption, photoemission and detrapping energies (root mean square), which misses our bar of 0.6, though an absorption also has the attraction that these leave out. The error in a change was 1.2 eV, against 2.1 for predicting none. HSE06's thermodynamic levels in two silicate glasses failed against redox potentials in melts: under 80% of pairs were in order, and changes were worse than predicting none. A melt compensates each charge and these cells don't, and the errors follow the defect's charge, by about 1 eV for each unit.", "definitions": "A level is the Fermi level at which two relaxed charges are equal in energy, whatever barrier lies between them. A vertical level keeps the atoms of its first charge, and has no attraction between electron and hole. Each method's edges are its own highest filled and lowest empty levels of the same cell with nothing added. They can be tail states, and they and the film's own traps can lie on the miscoordinated atoms that a fast quench leaves. U is the level at which a charge gains an electron less that at which it loses one. It is given only at sites where every carrier is on or beside the defect, and the spin on the Ca changes in both steps with no bond between anions made or broken, so its mean needn't be the difference of the mean levels. A carrier counts as spread if under about half of it lies in a sphere of 15 atoms' volume. So small a cell can't hold a shallow, hydrogen-like state. A state with no unpaired electron is spin-restricted. Each method has its own state of each charge, which is the lowest that it found, except that one with a spread carrier has to be 0.7 eV lower to count, and one with a carrier trapped elsewhere 0.5 eV. Charges that weren't tried can be lower, as the film itself can trap further carriers. A bond is any contact within 0.45 Å of the covalent radii's sum that no third atom bridges at over 80°. Formation energies have the Fermi level at the method's own valence edge, and exchange atoms with fcc Ca. They leave out what the glass itself gained, where undoing the defect shows a gain. If the Ca held all the change, its formal valence would be the charge. An atom's spin or share is that in its Voronoi cell.", "charges_tried": ["+2", "+1", "0"], "site": "5 of 6", "place_angstrom": [5.13, 3.52, 4.55], "the_host_cells_atoms_by_number_of_bonds_in_r2scan": {"N": {"2": 1, "3": 41, "4": 2}, "O": {"2": 22}, "Si": {"4": 43, "5": 1}}, "structure_before_relaxing_made_from_the_r2scan_host": {"lattice_angstrom": [[11.337, 0.254, -0.166], [0.25, 10.984, -0.148], [-0.163, -0.148, 10.613]], "positions_angstrom": {"N1": [8.77, 9.13, 2.86], "N2": [8.17, 6.69, 4.06], "N3": [2.21, 6.44, 2.21], "N4": [10.74, 3.15, 1.56], "N5": [10.92, 9.67, 0.27], "N6": [0.51, 2.91, 10.1], "N7": [9.17, 7.46, 9.51], "N8": [11.46, 5.09, 3.51], "N9": [9.17, 4.62, 10.14], "N10": [5.64, 9.97, 2.73], "N11": [2.77, 4.83, 10.33], "N12": [8.68, 7.69, 6.68], "N13": [3.48, 1.18, 2.65], "N14": [6.34, 8.63, 5.38], "N15": [10.79, 10.63, 2.88], "N16": [7.32, 0.22, 6.13], "N17": [9.13, 4.55, 5.44], "N18": [8.39, 0.29, 0.86], "N19": [7.36, 4.24, 8.06], "N20": [2.13, 9.41, 2.17], "N21": [6.39, 2.25, 1.66], "N22": [6.63, 4.73, 0.22], "N23": [3.69, 10.61, 0.24], "N24": [2.83, 3.4, 8.26], "N25": [6.66, 5.74, 5.85], "N26": [4.66, 9.15, 8.93], "N27": [-0.02, 8.02, 7.86], "N28": [7.24, 9.33, 8.19], "N29": [7.6, 2.59, 5.81], "N30": [10.2, 1.32, 5.37], "N31": [10.31, 1.21, 9.96], "N32": [4.44, 4.2, 2.03], "N33": [9.78, 2.94, 7.61], "N34": [3.45, 2.3, 0.21], "N35": [5.73, 0.41, 10.11], "N36": [-0.3, 5.66, 1.09], "N37": [4.19, 8.08, 0.94], "N38": [4.15, 10.43, 4.59], "N39": [1.0, 0.55, 1.45], "N40": [5.65, 1.64, 4.31], "N41": [7.08, 4.03, 3.27], "N42": [8.21, 1.09, 3.54], "N43": [3.41, 0.74, 8.56], "N44": [2.04, 3.66, 2.07], "O45": [8.64, 6.83, 1.38], "O46": [0.62, 1.98, 3.82], "O47": [2.84, 9.79, 6.75], "O48": [6.75, 6.8, 8.35], "O49": [4.02, 7.91, 3.65], "O50": [6.67, 9.06, 0.22], "O51": [5.06, 2.29, 6.97], "O52": [0.52, 1.46, 7.72], "O53": [2.27, 8.54, 9.3], "O54": [2.73, 1.44, 6.12], "O55": [5.36, 10.58, 6.89], "O56": [0.43, 7.13, 10.02], "O57": [11.25, 7.84, 2.88], "O58": [0.29, 3.57, 5.98], "O59": [11.05, 6.5, 5.73], "O60": [10.46, 8.98, 5.14], "O61": [1.41, 10.69, 4.75], "O62": [4.72, 5.31, 7.98], "O63": [9.66, 9.9, 8.8], "O64": [2.25, 6.2, 8.05], "O65": [7.69, 2.3, 9.94], "O66": [6.42, 7.59, 2.35], "Si67": [3.5, 2.73, 1.89], "Si68": [10.39, 7.86, 6.36], "Si69": [8.01, 7.57, 2.63], "Si70": [0.58, 3.35, 2.93], "Si71": [7.11, 1.43, 0.35], "Si72": [10.76, 5.04, 5.11], "Si73": [2.3, 3.22, 9.9], "Si74": [8.93, 10.81, 2.35], "Si75": [6.29, 5.47, 7.53], "Si76": [9.74, 10.73, 10.17], "Si77": [7.59, 3.95, 9.79], "Si78": [2.58, -0.01, 1.77], "Si79": [4.69, 0.44, 3.59], "Si80": [3.08, 7.94, 2.29], "Si81": [6.16, 4.05, 1.64], "Si82": [10.33, 8.99, 3.55], "Si83": [6.17, 1.63, 5.98], "Si84": [8.44, 3.68, 6.85], "Si85": [0.15, 1.75, 0.7], "Si86": [1.32, 7.36, 8.69], "Si87": [10.75, 4.36, 0.34], "Si88": [8.49, 1.17, 5.27], "Si89": [0.49, 6.15, 2.53], "Si90": [9.52, 6.41, 0.11], "Si91": [6.78, 9.85, 6.6], "Si92": [10.94, 2.48, 6.42], "Si93": [6.19, 9.74, 9.46], "Si94": [2.82, 10.85, 5.51], "Si95": [10.83, 2.22, 8.73], "Si96": [7.42, 7.27, 5.51], "Si97": [6.92, 2.29, 3.3], "Si98": [4.01, 0.77, 10.15], "Si99": [7.69, 5.04, 4.53], "Si100": [-0.05, 0.58, 4.32], "Si101": [3.54, 8.89, 10.19], "Si102": [3.5, 2.04, 7.45], "Si103": [8.02, 7.8, 8.29], "Si104": [5.09, 9.05, 4.19], "Si105": [0.59, 9.96, 1.65], "Si106": [10.56, 8.5, 9.36], "Si107": [3.0, 5.06, 1.48], "Si108": [4.04, 10.19, 7.76], "Si109": [3.27, 5.05, 8.63], "Si110": [5.71, 8.76, 1.49], "Ca111": [5.13, 3.52, 4.55]}}, "gap_in_hse06_ev": 4.71, "gap_in_r2scan_ev": 3.81, "levels": [{"charges": "+2/+1", "above_valence_edge_in_hse06_ev": 3.16, "below_conduction_edge_in_hse06_ev": 1.55, "above_valence_edge_in_r2scan_ev": 2.46}, {"charges": "+1/0", "above_valence_edge_in_hse06_ev": 2.8, "below_conduction_edge_in_hse06_ev": 1.91, "above_valence_edge_in_r2scan_ev": 2.26}, {"charges": "+2/0", "above_valence_edge_in_hse06_ev": 2.98, "below_conduction_edge_in_hse06_ev": 1.73, "above_valence_edge_in_r2scan_ev": 2.36}], "vertical_levels": [{"from_charge": "+2", "to_charge": "+1", "above_valence_edge_in_hse06_ev": 3.69, "below_conduction_edge_in_hse06_ev": 1.03}, {"from_charge": "+1", "to_charge": "+2", "above_valence_edge_in_hse06_ev": 2.63, "below_conduction_edge_in_hse06_ev": 2.08}, {"from_charge": "0", "to_charge": "+1", "above_valence_edge_in_hse06_ev": 1.53, "below_conduction_edge_in_hse06_ev": 3.18}], "u_by_charge_in_hse06_ev": {"+1": -0.37}, "states_in_hse06": [{"charge": "+2", "unpaired_electrons": 0, "lowest_of_the_charges_tried_at_fermi_levels": "below 2.98 eV", "formation_energy_in_r2scan_ev": -4.41, "correction_included_in_hse06_ev": 1.65, "bonds_of_the_added_Ca": "N at 2.43, O at 2.43, N at 2.48, N at 2.72 Å", "other_minima": [{"uncorrected_energy_over_this_in_hse06_ev": 0.06, "unpaired_electrons": 0}], "unpaired_electrons_tried_in_either_method": [0], "starts": {"HSE06": 2, "r²SCAN": 9}, "largest_force_ev_per_angstrom": 0.03, "relaxed_positions_of_atoms_that_moved_over_0.15_angstrom": {"Ca111": [4.8, 5.55, 4.09]}}, {"charge": "+1", "unpaired_electrons": 1, "carriers": "on or beside the defect", "formation_energy_in_r2scan_ev": -1.95, "correction_included_in_hse06_ev": 0.54, "bonds_of_the_added_Ca": "N at 2.48, N at 2.56, O at 2.66, N at 2.90 Å", "atoms_with_most_spin": [{"atom": "Ca111", "spin": 0.47}], "other_minima": [{"uncorrected_energy_over_this_in_hse06_ev": -0.25, "unpaired_electrons": 1, "carriers": "some trapped elsewhere in the film"}], "unpaired_electrons_tried_in_either_method": [1], "starts": {"HSE06": 2, "r²SCAN": 20}, "largest_force_ev_per_angstrom": 0.025, "relaxed_positions_of_atoms_that_moved_over_0.15_angstrom": {"Ca111": [4.57, 5.31, 4.31]}}, {"charge": "0", "unpaired_electrons": 0, "carriers": "on or beside the defect", "lowest_of_the_charges_tried_at_fermi_levels": "above 2.98 eV", "formation_energy_in_r2scan_ev": 0.31, "bonds_of_the_added_Ca": "N at 2.27, N at 2.50, Si at 2.85, N at 2.86 Å", "other_minima": [{"uncorrected_energy_over_this_in_hse06_ev": 0.05, "unpaired_electrons": 0}, {"uncorrected_energy_over_this_in_hse06_ev": 0.75, "unpaired_electrons": 2, "carriers": "some trapped elsewhere in the film"}], "unpaired_electrons_tried_in_either_method": [0, 2], "starts": {"HSE06": 3, "r²SCAN": 31}, "largest_force_ev_per_angstrom": 0.012, "relaxed_positions_of_atoms_that_moved_over_0.15_angstrom": {"N13": [3.33, 0.99, 2.75], "N21": [6.45, 2.38, 1.6], "N32": [4.65, 5.0, 2.0], "N34": [3.55, 2.35, 0.36], "N41": [6.96, 4.06, 3.34], "Si67": [3.6, 2.64, 2.21], "Si81": [6.12, 4.23, 1.54], "Ca111": [4.64, 4.42, 4.19]}}]}